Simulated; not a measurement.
{"formula": "Pb3Cu3(PO4)4", "space_group": "C2/c", "property": "effective masses", "method": {"name": "r²SCAN without spin–orbit coupling or phonons, as the bare bands' conductivity masses, averaged over each edge's carriers at 300 K", "program": "The DFT code and BoltzTraP2 26.3.1"}, "notes": ["A carrier's mass is the harmonic mean over directions.", "The distance to the next band is the least at one k-point, among the states within 0.1 eV of the edge.", "A density-of-states mass is that of one band with both spins which would hold as many carriers.", "The moments are held in their order, which a real crystal may have lost at 300 K. Another order, even of nearly the same energy, can halve or double a heavy mass.", "Values are capped at 50 mₑ. A heavier mass is only rough, and the interpolation's noise can make it far too light.", "Coordinates of k are in the reciprocal axes of the conventional cell.", "The remaining notes are on the crystal's structure and ground state.", "r²SCAN can choose the wrong magnetic order, or give one to a crystal that really has none."], "caution": "Some of these results are doubtful; see the notes after them.", "structure": {"cell": {"a": 17.726, "b": 4.924, "c": 17.95, "beta": 115.99}, "sites": [["Pb", "4e", 0, 0.2113, 0.25], ["Pb", "8f", 0.1075, 0.196, 0.0949], ["Cu", "4c", 0.25, 0.25, 0], ["Cu", "8f", 0.225, 0.2198, 0.3532], ["P", "8f", 0.1354, 0.2432, 0.4698], ["P", "8f", 0.1512, 0.2752, 0.7378], ["O", "8f", 0.054, 0.1659, 0.473], ["O", "8f", 0.0665, 0.1313, 0.709], ["O", "8f", 0.1333, 0.1785, 0.385], ["O", "8f", 0.1413, 0.4152, 0.242], ["O", "8f", 0.1555, 0.4547, 0.9935], ["O", "8f", 0.1777, 0.2156, 0.6662], ["O", "8f", 0.2079, 0.067, 0.5371], ["O", "8f", 0.2185, 0.1736, 0.8215]], "relaxed_in": "r²SCAN", "starting_structure": "a calculated one from the Materials Project"}, "values": {"electron_mass_mₑ": 31, "electron_masses_by_direction_mₑ": {"along b": 23, "at 7° from c": 27, "at 7° from the normal to the bc plane": "over 50"}, "electron_density_of_states_mass_mₑ": 9.0, "effective_density_of_conduction_states_at_300_K_per_cm3": 6.8e+20, "conduction_bottom_at": "near k = (0.36, 0, −0.21)", "distance_to_the_next_conduction_band_of_its_spin_eV": 0.0, "distance_to_the_conduction_bottom_of_the_other_spin_eV": 0.1, "hole_mass_mₑ": 6.2, "hole_masses_by_direction_mₑ": {"along b": 2.2, "at 4° from [101]": "over 50", "at 5° from [10−1]": "over 50"}, "hole_density_of_states_mass_mₑ": 6.5, "effective_density_of_valence_states_at_300_K_per_cm3": 4.2e+20, "valence_top_at": "zone-boundary point k = (0.5, 0.5, −0.5)", "distance_to_the_next_valence_band_of_its_spin_eV": 0.0, "distance_to_the_valence_top_of_the_other_spin_eV": 0.37}, "ground_state": {"method": "r²SCAN", "program": "dft", "energy_above_hull_meV_per_atom": 0, "magnetic_order": "ferrimagnetic", "kind_of_order_is_decided_in_this_method": false}, "notes_on_the_results": {"notes": ["Electrons, whose edge lies at a point near k = (0.36, 0, −0.21): 23.2 mₑ along b, 27.3 at 7° from c and 57 at 7° from the normal to the bc plane, with a harmonic mean of 30.9. Their density-of-states mass, that of one band with both spins which would hold as many carriers as all their valleys do, is 8.99 mₑ. At the edge's own wavevector, the next band of its spin lies 0.04 eV higher. Among the states within 0.1 eV of the edge, that vertical distance falls to zero. The other spin's edge lies about 0.10 eV higher.", "Holes, whose edge lies at the zone-boundary point k = (0.5, 0.5, −0.5): 2.16 mₑ along b, 98 at 4° from [101] and 150 at 5° from [10−1], with a harmonic mean of 6.25. Their density-of-states mass, that of one band with both spins which would hold as many carriers as all their valleys do, is 6.55 mₑ. At the edge's own wavevector, the next band of its spin lies 0.02 eV lower. Among the states within 0.1 eV of the edge, that vertical distance falls to zero. The other spin's edge lies about 0.37 eV lower.", "HSE06 puts the conduction bottom at Γ, so the electrons' masses may differ from these.", "HSE06 puts the valence top at zone-boundary point k = (1, 0, 0), so the holes' masses may differ from these.", "The gap of these bands, 1.27 eV, is well under HSE06's, 3.62, but HSE06 can overstate the gaps of such compounds, so either may be the nearer.", "The interpolation failed our checks on a uniform k-mesh of 108 points, so these masses are from one of 225, with any finer points near the band edges.", "The remaining notes are on the crystal's structure and ground state.", "The magnetic order is undecided, since the lowest states are too close to rank with confidence.", "Without a U, the gap in r²SCAN of a compound with moments on an open d shell can be several times too narrow."], "on_the_method": {"known_error": "We have no test on magnets or on bands as narrow as its electrons' and holes', whose masses depend strongly on the functional, and whose real carriers often hop as small polarons."}}, "run_times": {"this_property": ["r²SCAN single point with band energies, 16 runs (52 atoms, 64 k-points, spin-polarised): from 32 s (bands at 2 k-points) to 6.2 min (bands at 160 k-points) on 16 vCPUs (AMD EPYC), summing to 41 min.", "BoltzTraP2, band interpolation and Boltzmann transport, 2 runs (52 atoms, 16 bands): 4 s (98 irreducible k-points) and 5 s (406 irreducible k-points) on 4 vCPUs (AMD EPYC).", "Together these used 11 vCPU-hours."]}}